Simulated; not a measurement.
{"formula": "La4NiO8", "space_group": "Cmmm", "property": "point defect", "of": {"defect": "O vacancy", "site": ["O", "4j", 0, 0.3123, 0.5]}, "method": {"name": "r²SCAN supercell at one k-point, searched from several starting structures in PBEsol, corrected for its size, and set against HSE06's band edges", "program": "VASP 6.6.1, with our DFT code for the band edges and the permittivity, and pydefect 0.10.1 for the correction", "known_error": "Seven anion vacancies' levels were 0.6 eV from measured ones on average; formation energies were 0.5 eV off for Schottky and Frenkel pairs, nearly all in halides, and a like calculation of neutral oxygen vacancies was 0.8 eV off."}, "notes": ["The host's Ni may turn high-spin beside a defect, which wasn't sought, so lower states may have been missed."], "caution": "Some of these results are doubtful; see the notes after them.", "structure": {"cell": {"a": 5.306, "b": 12.715, "c": 5.313}, "sites": [["La", "4i", 0, 0.3675, 0], ["La", "4j", 0, 0.1336, 0.5], ["Ni", "2a", 0, 0, 0], ["O", "4i", 0, 0.1569, 0], ["O", "4j", 0, 0.3123, 0.5], ["O", "8o", 0.2483, 0, 0.2372]], "relaxed_in": "r²SCAN", "starting_structure": "a calculated one from the Alexandria database"}, "values": {"host_band_gap_eV": 2.19, "stable_charges": [2, 1, 0], "further_charges_may_be_stable": true, "transition_levels": [{"charges": "+2/+1", "above_valence_band_eV": 1.1, "below_conduction_band_eV": 1.09}, {"charges": "+1/0", "above_valence_band_eV": null, "below_conduction_band_eV": null}], "formation_energy_with_fermi_level_at_valence_band_top_eV": {"+2": -1.58, "+1": -0.48, "0": null}, "formation_energy_with_fermi_level_in_mid_gap_eV": 0.6, "growth_for_these_energies": {"chemical_potentials_from_elements_at_0_K_eV": {"O": -0.43}, "in_equilibrium_with": ["the phases into which the crystal would decompose, in its place", "solid La₂O₃ from the Materials Project", "solid La₂O₂(O₂) (structure by analogy)"]}, "unpaired_electrons": {"+2": 0, "+1": 1}}, "ground_state": {"method": "r²SCAN", "program": "our DFT code", "energy_above_hull_meV_per_atom": 53, "magnetic_order": "none"}, "notes_on_the_results": {"notes": ["By its imaginary polar vibration the perfect crystal would distort at 0 K, and these numbers are for the undistorted form.", "Charges from +2 to 0 were calculated, in a supercell of 78 atoms whose images lie 10.6 Å apart. There, at one mean-value k-point, away from Γ, VASP relaxed seven defect structures with PBEsol, and then, with r²SCAN, the best at each charge that the defect held. A relaxation stops, often at its first step in the second functional, once it is predicted to gain under 4 meV more in the first or 8 meV in the second, and that gain is counted. One that runs out of steps may have up to 50 meV left. The size correction (after Kumagai and Oba) uses a static permittivity taken as 22 to over 200 by axis. In our DFT code's perturbation theory with r²SCAN a polar vibration is imaginary, at 46i cm⁻¹, so the crystal has no static permittivity of its own, and that vibration is taken as real and very soft. Of three sites it is on the one that is lowest at a charge of +2, by 0.44 and 1.91 eV in PBEsol. Its other charges were started only there, and on another site its levels may differ.", "Aligned by the mean electrostatic potential, HSE06's valence-band top lies 0.71 eV below r²SCAN's, and its conduction-band bottom 0.48 eV above r²SCAN's, whose gap is 0.99 eV with the supercell's settings. Unless it is said below, a deep level stays put while those edges move, so its depth changes by that edge's shift.", "The level (+1/0) isn't given: a further electron may well be held like the one before it, but this method can't show how deeply. It isn't known whether the defect can turn negative.", "At a charge of +2, its 5 nearest La (at first 2.27 to 2.75 Å away) move about 0.2 Å outwards. At a charge of +1, with one unpaired electron and 73% of the atoms' spin on one Ni, its 5 nearest La (at first 2.27 to 2.75 Å away) move about 0.2 Å outwards.", "By these energies the crystal can't form from O₂ at 1000 K and 1 bar (−1.10 eV for O), so, of the growths that its competing phases allow, the one that needs the least of that gas is taken, whether or not it is the best. These energies put the crystal 53 meV per atom above its competing phases of other formulas, so it is taken as level with them, which narrows the chemical potentials' range or fixes them.", "At a charge of +1 the defect can capture a hole from the valence-band top, which frees 1.10 eV. Its luminescence isn't settled, since with the atoms held the charge of +2 didn't stay on the defect, so these numbers are only for information. The atoms then move, by 2.7 amu^½ Å in mass-weighted distance, and give 0.83 eV to phonons, so the emission peaks at 0.26 eV. Of that relaxation, 0.20 eV is the correction for the cell's size, mostly for the ions' polarisation beyond it. The motion and its forces are only those within the cell. By the forces that set off that motion, the phonons' mean energy is 34 meV, and so the Huang–Rhys factor is 24. That makes the band 0.40 eV wide at half its height in the cold, and 0.52 eV at 300 K. The two states' parabolas cross 0.02 eV up, which is the classical barrier to capture without light. Any error in HSE06's gap passes into these energies.", "These numbers aren't settled, and are only for information. With the Fermi level at the valence-band top, the formation energy came out at 1.70 eV or less at a charge of 0. A bound isn't a run's energy, but that of the next charge with a weakly bound carrier added.", "With the Fermi level less than 0.79 eV above the valence-band top its energy is below zero, so it would form until it had pushed the Fermi level back. No growth is in equilibrium with so unstable a crystal. Its own atoms' chemical potentials are on average 0.05 eV higher than those that are used, and one element's may be many times that, which would shift the formation energies, but not the levels.", "The remaining notes are on the crystal's structure and ground state.", "At its size, the gap in r²SCAN is typically 20 to 40% too narrow, by our tests, and can be under half the real one."]}, "run_times": {"this_property": ["Our DFT code, r²SCAN single point (13 atoms, 75 k-points): 7 s on 4 vCPUs (Intel Xeon).", "Our DFT code, HSE06 single point with band energies (13 atoms, 90 k-points, bands at 4 k-points): 2.6 min on 16 vCPUs (Intel Xeon).", "Our DFT code, r²SCAN single point with band energies (13 atoms, 162 k-points, bands at 4 k-points): 13 s on 4 vCPUs (Intel Xeon).", "Our DFT code, r²SCAN DFPT Γ-point phonons, permittivity and Born charges with their ground state (13 atoms, 120 k-points, further k-points of its own for the field's response): 37 s on 16 vCPUs (AMD EPYC).", "pydefect, finite-size charge corrections, 9 runs: 2 to 4 s each on 4 vCPUs, summing to 26 s.", "Its runs, timed or not, include those on the perfect crystal, and any on an element, but not those behind its hull of competing phases."]}}